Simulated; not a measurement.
{"formula": "Nd2WC2", "space_group": "P4_2/mnm", "property": "orbital make-up of the electronic states", "method": {"name": "r²SCAN, with Löwdin's projections of the states", "program": "our DFT code", "known_error": "In our tests on 61 crystals, our DFT code and VASP agreed within 0.05 eV on a centre and 1 point on a share nine times in ten, but another choice of orbitals often changes a share by 10 to 60% of itself, and typically moves a centre by 0.1 eV, or by 0.3 for an early metal's d and 0.7 for a metal's p."}, "notes": ["Our DFT code projects the states on free atoms' orbitals, made orthogonal by Löwdin's method, and our own script averages over energy, so counts and shares are approximate.", "A shell's centre is the mean energy of the middle 80% of its filled states, over all its element's atoms, and its marks are the means around their 10% and 90% points. Its count includes its share of the bonds, so a formally empty shell has one too.", "Energies are from the Fermi level, and states are counted down to −17 eV. A shell may have gaps between its marks, so its centre is a mean and needn't be a level. Weight in a distant band can pull a mark far out, and the centre too.", "Densities of states are of both spins, and are converged to about 5%, except beside narrow peaks and in dips. Those at the Fermi level are averaged over about 0.1 eV, so beside a steep edge they take in its tail.", "The rest of the states lies in shells that aren't named, such as most elements' outer s, or in no orbital, as between the atoms. Most metals' empty p shells aren't projected on, so their neighbours' counts and shares take in part of that weight.", "The d shell of Nd is wide enough to take in part of the neighbours' states, so its weight in the filled states and at the Fermi level can be too high.", "These states are calculated without spin–orbit coupling, which would split W 5d.", "The remaining notes are on the crystal's structure and ground state.", "Nd is calculated as trivalent, with its 4f electrons held in the core, so their moment and levels are left out. Its PAW file is pslibrary's, regenerated with an added f projector that was set by agreement with VASP.", "The ground state's values with spin–orbit coupling are our DFT code's without it, plus the changes that VASP finds in r²SCAN, since our DFT code can't add it with our PAW files that hold 4f electrons in the core."], "structure": {"cell": {"a": 5.817, "c": 10.394}, "sites": [["Nd", "8j", 0.1963, 0.1963, 0.3434], ["W", "4f", 0.1772, 0.1772, 0], ["C", "4c", 0, 0.5, 0], ["C", "4e", 0, 0, 0.1414]], "relaxed_in": "r²SCAN", "starting_structure": "a calculated one from the Materials Project"}, "values": {"filled_shells": {"Nd 5d": {"electrons_per_atom": 2.2, "centre_eV": -2.46, "lower_mark_eV": null, "upper_mark_eV": -0.5}, "W 5d": {"electrons_per_atom": 4.6, "centre_eV": -3.29, "lower_mark_eV": null, "upper_mark_eV": -0.7}, "C 2p": {"electrons_per_atom": 3.2, "centre_eV": -3.43, "lower_mark_eV": -5.0, "upper_mark_eV": -1.9}}, "states_at_the_fermi_level_per_eV_per_atom": 0.46, "mean_states_per_eV_per_atom_in_ranges_from_the_fermi_level": {"−1.5 to 0 eV": 0.43, "−0.3 to 0 eV": 0.39, "0 to 0.3 eV": 0.48, "0 to 1.5 eV": 0.46}, "shares_at_the_fermi_level_percent": {"Nd 5d": 45, "W 5d": 30, "C 2p": 13, "the rest": 12}, "states_at_the_fermi_level_per_eV_per_atom_of_its_element": {"Nd 5d": 0.52, "W 5d": 0.71, "C 2p": 0.15}}, "ground_state": {"method": "r²SCAN", "program": "our DFT code", "energy_above_hull_meV_per_atom": 0, "magnetic_order_without_4f_moments": "none"}, "notes_on_the_results": {"notes": ["Part of Nd 5d lies far down, among the s bands, which pull its lower mark down to −7.8 eV, so that isn't given as a value.", "Part of W 5d lies far down, among the s bands, which pull its lower mark down to −7.9 eV, so that isn't given as a value.", "Within 1.5 eV of the Fermi level the density of states, per eV and atom and averaged over about 0.1 eV, is highest (0.66) at −1.15 eV. It stays above half of that from −1.33 to −0.63 eV. Within 1.5 eV of the Fermi level it is lowest (0.21) at −1.45 eV."]}, "run_times": {"this_property": ["Our DFT code, r²SCAN single point with density of states (20 atoms, 144 k-points, 1,008-point k-mesh for the density of states): 42 s on 16 vCPUs (AMD EPYC)."]}}